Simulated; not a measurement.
{"formula": "C13H8O3S", "space_group": "C2/c", "property": "relaxed structure and formation energy", "method": {"name": "r²SCAN+rVV10", "program": "dft", "known_error": "On molecular and organic crystals with hydrogen in our tests, none with a Hubbard U, it put 14 formation energies 0.1 eV per atom below their measured enthalpies, and made volumes 5% too small, on average. Its competing phases and elements may have used any of our builds. Put on one zero, their energies agreed within 0.13 meV per atom in nine of ten, but about one magnetic run in fifty ended in another state."}, "notes": ["The hull is built from a list of measured and predicted phases of these elements, in the same method. Most of those were relaxed by a learned potential and then loosely by DFT, which in a few left the potential's cell as it was.", "The formation energy leaves out zero-point energy, which matters with so much hydrogen.", "The cohesive energy is relative to free atoms, and not to free molecules.", "An organic compound can lie far above the hull and still keep, since its bonds change only over high barriers.", "The groups are judged by their atoms' distances, and leave out bonds to metals.", "A label such as C1 counts that element's sites, in the structure's order.", "The formation energy is relative to graphite, H₂ molecules, O₂ molecules and orthorhombic S₈.", "Our list of phases has no other structure of this formula, so none was compared.", "In a crystal of molecules, the gap in r²SCAN+rVV10 was typically 35 to 45% narrower than by G₀W₀ in our tests."], "values": {"formation_energy_eV_per_atom": -0.15, "energy_above_hull_meV_per_atom": 260, "cohesive_energy_eV_per_atom": 5.37, "band_gap_eV": 2.88, "gap_is_direct": false, "least_direct_gap_eV": 2.9, "density_g_per_cm3": 1.68, "volume_Å3_per_atom": 9.64, "magnetic_order": "none", "covalent_groups_of_non_metals_per_formula_unit": {"C13H8O3S": 1}, "dimensions_of_bonding": 0, "is_polar": false, "nearest_neighbours_Å": {"C–H": 1.08, "C–O": 1.22, "C–C": 1.38, "O–S": 1.45}, "neighbours": {"C1": "1 O at 1.22 Å and 2 C at 1.49 Å", "C2": "3 C (2 at 1.40 and 1 at 1.49 Å)", "C3": "2 C at 1.39 and 1.40 Å (122° apart) and 1 S at 1.76 Å", "C4, C5, C6 and C7": "1 H at 1.08 Å and 2 C at 1.38 to 1.40 Å (C–C–C 120 to 121°)", "H1, H2, H3 and H4": "1 C at 1.08 Å", "O1": "1 C at 1.22 Å", "O2": "1 S at 1.45 Å", "S": "2 O at 1.45 Å (117° apart) and 2 C at 1.76 Å"}, "lowest_mixture_of_other_formulas": [{"formula": "C", "share_of_atoms": 0.5}, {"formula": "H2O", "space_group": "R-3", "share_of_atoms": 0.36, "formation_energy_eV_per_atom": -1.067, "structure_is_from": "the Materials Project"}, {"formula": "CH4", "space_group": "I-43m", "share_of_atoms": 0.1, "formation_energy_eV_per_atom": -0.258, "structure_is_from": "the Materials Project"}, {"formula": "S", "share_of_atoms": 0.04}], "energy_above_that_mixture_meV_per_atom": 260}, "structure": {"cell": {"a": 9.659, "b": 12.862, "c": 8.049, "beta": 105.42}, "sites": [["C", "4e", 0, 0.0485, 0.25], ["C", "8f", 0.1146, 0.0092, 0.6971], ["C", "8f", 0.1278, 0.1176, 0.7015], ["C", "8f", 0.1548, 0.3918, 0.3887], ["C", "8f", 0.1679, 0.5003, 0.8979], ["C", "8f", 0.2185, 0.0484, 0.1449], ["C", "8f", 0.2427, 0.167, 0.6613], ["H", "8f", 0.0661, 0.3525, 0.4209], ["H", "8f", 0.0896, 0.4532, 0.938], ["H", "8f", 0.2069, 0.132, 0.1357], ["H", "8f", 0.2528, 0.2508, 0.6681], ["O", "4e", 0, 0.1436, 0.25], ["O", "8f", 0.0676, 0.2602, 0.9031], ["S", "4e", 0, 0.7988, 0.25]], "relaxed_in": "r²SCAN+rVV10", "before_relaxation": {"source": "a measured one from the Crystallography Open Database", "space_group": "C2/c", "cell": {"a": 9.75, "b": 12.976, "c": 8.268, "beta": 103.78}, "sites": [["C", "4e", 0, 0.0492, 0.25], ["C", "8f", 0.1144, 0.0085, 0.697], ["C", "8f", 0.1269, 0.1158, 0.701], ["C", "8f", 0.1575, 0.3933, 0.3894], ["C", "8f", 0.1699, 0.4998, 0.8981], ["C", "8f", 0.2177, 0.0485, 0.145], ["C", "8f", 0.2408, 0.1646, 0.6598], ["H", "8f", 0.0792, 0.3603, 0.4173], ["H", "8f", 0.1008, 0.46, 0.9337], ["H", "8f", 0.2105, 0.1215, 0.1392], ["H", "8f", 0.2487, 0.2375, 0.6656], ["O", "4e", 0, 0.1423, 0.25], ["O", "8f", 0.0642, 0.2565, 0.8966], ["S", "4e", 0, 0.8014, 0.25]]}}, "measured": ["Measured at 200 K: a = 9.750 Å, b = 12.976 Å, c = 8.268 Å and β = 103.78° (Hosten and Betz, Zeitschrift für Kristallographie - New Crystal Structures, 2021; COD 8104750). The relaxed volume is 5.1% smaller. In the measured cell, the relaxed fractional coordinates put every atom but H within 0.08 Å of its measured place, and every H within 0.18 Å. A measured place of H is often rough, above all where it was found with X-rays, which hardly see H and put it too near the atom that it is bonded to."], "notes_on_the_results": {"notes": ["DFT reaches this structure both by itself and after a learned potential has taken the relaxation's first steps. No distortion of lower symmetry was looked for, except any that an order of spins or orbitals brings, so the crystal may be unstable against one.", "Its volume ends 5% smaller than in the measured structure from which it began. The calculation leaves out thermal and zero-point expansion.", "The strongest bonds, judged by their lengths, form separate C₁₃H₈O₃S groups, and the shortest contact between those is H–H at 2.14 Å. Between atoms other than H it is C–C at 3.22 Å.", "No moments survive from a start with parallel spins.", "The band gap is indirect, from Γ to a point near k = (0.5, 0.03, 0.2). The least direct gap lies at a point near k = (0.44, 0, 0.16). Here k is in the reciprocal axes of the conventional cell."]}, "run_times": {"relaxation_and_ground_state": ["The learned potential PET-MAD, first guess at the structure, which DFT may not use (50 atoms): 20 s on 4 vCPUs (Intel Xeon).", "r²SCAN+rVV10 single point, 2 runs (50 atoms, 24 k-points, spin-polarised): 12 to 13 s each on 16 vCPUs (AMD EPYC).", "r²SCAN+rVV10 relaxation, 5 runs (50 atoms): from 9 s (3×3×3 k-mesh, 2 steps) to 24 s (18 k-points, 6 steps) on 16 vCPUs, summing to 87 s.", "r²SCAN+rVV10 single point with band energies, 3 runs (50 atoms, 3×3×3 k-mesh): from 10 s (bands at 17 k-points) to 49 s (bands at 49 k-points) on 16 vCPUs, summing to 74 s.", "Together these used 51 vCPU-minutes."]}}